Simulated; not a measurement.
{"formula": "SrPt2In4", "space_group": "Pnma", "property": "Bader charges", "method": {"name": "r²SCAN, with Bader's analysis of the density", "program": "our DFT code", "known_error": "In our tests on over 100 crystals, our DFT code's and VASP's mean charges of an element differed by 0.01 e in the median, and by about 0.3 e at most, in perchlorates, where our DFT code's match a calculation with all the electrons."}, "notes": ["Sites are numbered by element in the order of the structure's list, and are given only where an element's atoms differ by 0.05 e or more.", "A Bader charge is not an oxidation state: in a salt it's usually smaller, and in an alloy it also counts how the atoms share the space.", "Our own script averages the atoms' charges, and gives any maximum of the density on a bond between two like atoms of a non-metal or metalloid to those atoms.", "Electrons between the atoms, as in an electride, count as an atom's unless the density has a maximum there.", "The values leave out spin–orbit coupling."], "values": {"mean_charges_e": {"Sr": 1.34, "Pt": -1.42, "In": 0.37}, "charges_of_unlike_sites_e": {"In1": 0.6, "In2": 0.24, "In3": 0.41, "In4": 0.24}, "mean_basin_volumes_Å3": {"Sr": 18.3, "Pt": 26.7, "In": 21.2}}, "structure": {"cell": {"a": 18.563, "b": 4.612, "c": 7.307}, "sites": [["Sr", "4c", 0.1412, 0.25, 0.0268], ["Pt", "4c", 0.2167, 0.25, 0.535], ["Pt", "4c", 0.4618, 0.25, 0.7515], ["In", "4c", 0.0696, 0.25, 0.4895], ["In", "4c", 0.3083, 0.25, 0.2359], ["In", "4c", 0.3143, 0.25, 0.8283], ["In", "4c", 0.4657, 0.25, 0.3513]], "relaxed_in": "r²SCAN", "starting_structure": "a calculated one from the Alexandria database"}, "ground_state": {"method": "r²SCAN", "program": "our DFT code", "energy_above_hull_meV_per_atom": 20, "magnetic_order": "none"}, "run_times": {"this_property": ["Our DFT code, r²SCAN single point with Bader charges (28 atoms, 140 k-points): 79 s on 16 vCPUs (Intel Xeon)."]}}